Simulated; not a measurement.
{"formula": "ScGa3N4", "space_group": "Cm", "property": "point defect", "of": {"defect": "Zr on Sc's site"}, "method": {"name": "HSE06 supercell at one k-point, with the atoms relaxed from where r²SCAN left them after a search in PBEsol, and corrected for its size, with r²SCAN's changes of energy in a larger supercell of 144 atoms", "program": "VASP 6.6.1, with our DFT code for the band gap and the permittivities, and pydefect 0.10.1 for the correction", "known_error": "Twenty donors' levels were 0.13 eV from measured ones on average, but the eight deeper than 0.1 eV were 0.3 off and the worst 1.2; those tests had no larger supercell and no relaxation in the hybrid."}, "notes": ["Charges from +1 to −1 were calculated, in a supercell of 72 atoms whose images lie 9.8 Å apart. There, at one mean-value k-point, away from Γ, VASP relaxed ten defect structures with PBEsol, and then, with r²SCAN, the best at each charge that the defect held. A relaxation stops, often at its first step in the second functional, once it is predicted to gain under 4 meV more in the first or 8 meV in the second, and that gain is counted. One that runs out of steps may have up to 50 meV left. The size correction (after Kumagai and Oba) uses a static permittivity of 10.5 to 11.8 by axis.", "Where Zr has a partly filled d or f shell, its levels are less sure, since its starting structures and spins are r²SCAN's, and a hybrid too can misplace such a shell.", "A DX centre isn't ruled out, since the search has missed that deep state of charge −1 in other such donors. Only the nearest neighbours are listed, so longer bonds may be left out.", "The remaining notes are on the crystal's structure and ground state.", "The gap in r²SCAN is typically 20 to 30% too narrow, by our tests."], "caution": "Some of these results are doubtful; see the notes after them.", "structure": {"cell": {"a": 11.922, "b": 3.263, "c": 5.664, "beta": 118.33}, "sites": [["Sc", "2a", 0, 0, 0], ["Ga", "2a", 0.2433, 0, 0.9038], ["Ga", "2a", 0.4974, 0, 0.4916], ["Ga", "2a", 0.7493, 0, 0.4161], ["N", "2a", 0.057, 0, 0.7067], ["N", "2a", 0.3067, 0, 0.3015], ["N", "2a", 0.5645, 0, 0.242], ["N", "2a", 0.8014, 0, 0.8011]], "relaxed_in": "r²SCAN", "starting_structure": "an ordered model of a disordered alloy, made by putting other elements into a structure from the Materials Project or the Crystallography Open Database and relaxing it with the learned potential PET-OMat"}, "values": {"host_band_gap_eV": 3.39, "stable_charges": [1, 0], "transition_levels": [{"charges": "+1/0", "above_valence_band_eV": 3.36, "below_conduction_band_eV": 0.03, "kind": "shallow donor"}]}, "ground_state": {"method": "r²SCAN", "program": "our DFT code", "energy_above_hull_meV_per_atom": 135, "magnetic_order": "none"}, "notes_on_the_results": {"notes": ["VASP then relaxed the perfect cell and two of the defect's structures in HSE06, on the same lattice. The perfect cell's atoms moved by up to 0.01 Å, which gained 0.01 eV, and the defect's structures were given the same moves beforehand. The valence-band top is the perfect cell's highest level, moved by r²SCAN's step from its k-point to the true top, and the gap of 3.4 eV is HSE06's by our DFT code.", "With r²SCAN, VASP also relaxed the states that are stable or nearly so in a larger supercell, of 144 atoms whose images lie 12.4 Å apart, and corrected them likewise. That changed their energies by −0.01 eV at +1. HSE06 wasn't run in that cell, and its energies at those charges are given the same changes.", "As the Fermi level rises through the gap, the defect's charge goes from +1 to 0. (+1/0) is shallow: no deeper state of its electron was found, and a hydrogen-like model with a calculated band mass of 0.22 free-electron masses binds it by roughly 0.025 eV. No negative state was found to be stable in the gap.", "Counting from the valence-band top, the study from r²SCAN's energies, in the same gap, has (+1/0) shallow, about 0.025 eV from the conduction-band bottom by a hydrogen-like model.", "At a charge of +1, it has 4 N at 2.01 to 2.06 Å, where Sc had 4 N at 2.03 to 2.08 Å.", "In HSE06 some of the charge is in a band at a charge of 0, so that state is left out.", "The defect's own relaxation in HSE06 gained 0.01 eV at +1.", "These further numbers aren't settled. A state at a charge of 0 isn't counted, since some of the charge is in a band. If it is counted, then by HSE06's own states, at +1 and 0, (+1/0) lies 0.63 eV inside the conduction band. The energy of so spread an electron depends on the cell. At its one k-point, the perfect crystal's lowest empty level lies 1.00 eV above the conduction-band bottom, and the electron gains up to 0.15 eV by exchange with itself.", "A shallow level's depth isn't the hybrid's own, since the model takes its mass and permittivity from the study in r²SCAN. HSE06 often makes so wide a gap too narrow, by a few tenths of an eV or, in the widest, by over 2 eV, so levels may lie further from one edge or both than is given, and one just inside the true gap may be missed."]}, "run_times": {"this_property": ["Our DFT code, r²SCAN single point (8 atoms, 96 k-points): 5 s on 4 vCPUs (Intel Xeon 6975P-C).", "Our DFT code, HSE06 single point with band energies (8 atoms, 108 k-points, bands at 4 k-points): 42 s on 16 vCPUs (AMD EPYC).", "Our DFT code, r²SCAN single point with band energies (8 atoms, 225 k-points, bands at 4 k-points): 8 s on 4 vCPUs (AMD EPYC 9R45).", "Our DFT code, r²SCAN DFPT Γ-point phonons, permittivity and Born charges with their ground state (8 atoms, 160 k-points, further k-points of its own for the field's response): 17 s on 16 vCPUs (AMD EPYC).", "pydefect, finite-size charge corrections, 12 runs: 2 to 3 s each on 4 vCPUs, summing to 25 s.", "Its runs, timed or not, include those on the perfect crystal, and the semilocal search for the defect's structures."]}}